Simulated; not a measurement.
{"series": "Interstitials at the threading edge (a-type) dislocation (8 ring) in ZnO", "what_changes": "the defect", "about": "These values are gathered from the members' own records, and the series may have further members that aren't given here. A pair of members is compared in the methods that have both. The methods disagree on it if two put it in opposite orders, each by more than any stated margin, and it's otherwise too close to tell if one is within that margin. Signs are counted likewise. A percentage is null where the mean size is within the margin. Agreement between methods doesn't show that they're right.", "quantities": [{"quantity": "the binding energy at the best place found, with the Fermi level at mid-gap unless a note says otherwise, in eV (positive for attraction)", "methods_and_checks": ["Plane-wave PAW DFT, on periodic arrays of dislocations 1 to 4 nm apart. r²SCAN relaxed the structures, and the other methods are single points. This kind of calculation missed its small check against measurements. In Si, r²SCAN binds neutral O 44% and neutral B 90% more strongly than measured, and neutral Au 53% more weakly, though measurements average over sites. A weaker check of sites, mostly against images of nitride alloys, passed with 9 of 10: in eight cases in GaN, AlN and diamond (four from one experiment) r²SCAN puts the solute on the observed side of the core, as its size alone would, and in GaN it picks the dislocation that gathers more Al, but not the one that gathers more Mg. Binding energies in other hosts, and the charge levels, are unchecked."], "members": [{"member": "H", "note": "Its charge is +1 at the core and +1 in the perfect crystal.", "r²SCAN": 1.21, "HSE06": 1.29, "dielectric-dependent r²SCAN hybrid": 1.32}, {"member": "Li", "note": "Its charge is +1 at the core and +1 in the perfect crystal. Its record lists doubts.", "r²SCAN": 0.69, "HSE06": 0.77, "dielectric-dependent r²SCAN hybrid": 0.95}, {"member": "Na", "note": "Its charge is +1 at the core and +1 in the perfect crystal. Its record lists doubts.", "r²SCAN": 1.49, "HSE06": 1.6, "dielectric-dependent r²SCAN hybrid": 1.91}, {"member": "Cu", "note": "Its charge is +1 at the core and +1 in the perfect crystal.", "r²SCAN": 1.74, "HSE06": 1.81, "dielectric-dependent r²SCAN hybrid": 1.95}, {"member": "Ag", "note": "Its charge is +1 at the core and +1 in the perfect crystal. Its record lists doubts.", "r²SCAN": 2.39, "HSE06": 2.5, "dielectric-dependent r²SCAN hybrid": 2.77}], "agreement": {"margin": 0.03, "all methods": {"on_each_member's_sign": {"agree": 5, "disagree": 0}, "on_each_pair's_order": {"agree": 10, "disagree": 0}}, "HSE06 against r²SCAN": {"on_each_member's_sign": {"agree": 5, "disagree": 0}, "on_each_pair's_order": {"agree": 10, "disagree": 0}, "mean_difference": 0.09, "mean_absolute_difference_as_percent_of_the_mean_size": 6.0, "mean_absolute_difference_in_changes_between_members_as_percent_of_their_mean_size": 2.8}, "dielectric-dependent r²SCAN hybrid against r²SCAN": {"on_each_member's_sign": {"agree": 5, "disagree": 0}, "on_each_pair's_order": {"agree": 10, "disagree": 0}, "mean_difference": 0.276, "mean_absolute_difference_as_percent_of_the_mean_size": 18.4, "mean_absolute_difference_in_changes_between_members_as_percent_of_their_mean_size": 20.1}}}]}